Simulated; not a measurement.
{"formula": "ZrNbCo2", "space_group": "P2_1/m", "property": "magnetic ground state among collinear orders", "method": {"name": "r²SCAN", "program": "dft", "known_error": "On metals of V to Ni other than oxides and halides in our tests, it told rightly whether a magnet has a net moment or is an antiferromagnet in 82 of 96, made strong magnets' net moments 14% too large on average, and gave moments to 13 of 22 that have no magnetic order. Its competing phases and elements may have used any of our builds. Put on one zero, their energies agreed within 0.13 meV per atom in nine of ten, but about one magnetic run in fifty ended in another state."}, "notes": ["The moments are spins alone, and a site's is that within a sphere whose radius is about 0.4 of its atom's shortest bond.", "A label such as Co1 counts that element's sites, in the structure's order.", "r²SCAN puts the magnetic metals Cr, Fe and Co too low in energy beside many of their compounds, so one that has been made can seem unstable, most of all where that element is among its competing phases.", "Plain r²SCAN's moments in the antiferromagnetic metals that we tested were about right where the measured ones are large, but 1 to 2 μB too high where those are about 2 μB or less. Plain r²SCAN also gives moments, small or large, to many metals that have no magnetic order."], "caution": "Some of these results are doubtful; see the notes after them.", "values": {"magnetic_order": "antiferromagnetic", "kind_of_order_is_decided_in_this_method": true, "net_moment_μB_per_formula_unit": 0.0, "site_moments_μB": {"Zr": [0.06, -0.06], "Nb": [0.14, -0.14], "Co1": [0.88, -0.88], "Co2": [0.96, -0.96]}, "list_of_orders": [{"order": "the ground state's order (spins opposed in all of the Co1–Co2 pairs at 2.65 Å, none at 2.87 Å and all of the Co2–Co2 pairs at 3.89 Å)", "energy_meV_per_magnetic_atom": -36}, {"order": "parallel spins (0.4 μB on Co)", "energy_meV_per_magnetic_atom": 0}, {"order": "spins opposed in none of the Co1–Co2 pairs at 2.65 Å, all at 2.87 Å and none of the Co2–Co2 pairs at 3.89 Å (0.7 μB on Co)", "energy_meV_per_magnetic_atom": 4.6}]}, "structure": {"cell": {"a": 5.132, "b": 4.045, "c": 6.229, "beta": 108.56}, "sites": [["Zr", "2e", 0.2181, 0.25, 0.4246], ["Nb", "2e", 0.2244, 0.25, 0.9289], ["Co", "2e", 0.6681, 0.25, 0.2746], ["Co", "2e", 0.6836, 0.25, 0.8176]], "relaxed_in": "r²SCAN", "starting_structure": "a calculated one from the Alexandria database"}, "ground_state": {"method": "r²SCAN", "program": "dft", "energy_above_hull_meV_per_atom": 77}, "notes_on_the_results": {"notes": ["By their coarse meshes of k-points, the list's energies can be several meV off.", "Spins are opposed in all of the Co1–Co2 pairs at 2.65 Å and in none at 2.87 Å. The spins form alternating (010) layers, 2.0 Å apart.", "This is the lowest state found from 33 collinear starts. The list's distances and energies, per Co, are from rougher runs with fewer k-points, on one structure close to the final one. With the two compared states relaxed and with the full k-points, this state lies 32 meV per Co below parallel spins. The list leaves out further states, from +9.9 up.", "Parallel spins gain 5.4 meV per Co over the state without moments, to which they first led, when they are relaxed from the opposed order's symmetrised structure and larger moments. The comparison of the orders is with that state."]}}